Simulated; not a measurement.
{"series": "Guests put into the same voids of amorphous Ru₅₀Ti₅₀, in which only the guest changes", "guest": "Mg", "host": "amorphous Ru₅₀Ti₅₀", "what": "One extra Mg atom, put in turn into each cell's roomiest void and the roomiest that lies 4.5 Å or more from that, and the lowest way that was found out of the place in which it comes to rest. That can be the site of a host atom, which it has pushed away. These are single hops, often uphill or with neighbours moving too, and not a path across the film.", "method": "Plane-wave PAW DFT in our DFT code, in neutral cells at the host's own lattice, with a Gaussian smearing of 0.1 eV and no vibrational terms. r²SCAN relaxed the atoms to about 0.025 eV/Å, and ran climbing-image elastic bands to 0.06, at the one k-point (¼, ¼, ¼) and without the program's default test that a top has only one unstable direction. Its energies are single points with a search for lower electronic states, on a shifted 2×2×2 mesh, with a smooth cutoff centred on 510 eV, and are extrapolated to no smearing. PBEsol and RPBE have the same structures, scaled to the host's volume in that functional, with no relaxation or search of their own, so a very low barrier can come out negative. They start from r²SCAN's state, or for a foreign guest from V to Ni afresh, with a moment on it.", "search": "The learned potential PET-MAD-S 1.6 let the guest fall, up to six times, to any lower state that it found within 2 Å or behind a barrier under 0.3 eV. It then pulled it in up to 16 directions until it rested in a well 2 Å or more away, and relaxed up to six of those paths. r²SCAN ran up to four of the lowest. From r²SCAN's start, another learned potential then made bands to up to 32 points around the guest, and r²SCAN ran up to three of the lowest. Where r²SCAN met a lower start, both searches proposed again from there, for up to six rounds in all. r²SCAN's lowest band from the last start that moves the guest 1.8 Å or more is given, with any that ends in a well preferred.", "definitions": "The solution energy is the cell's with the guest, less the host's and that of an atom of the guest's element. Where the host relaxed to a lower state once the guest was taken out, that state is the reference (host_settled_by_eV). The barrier is the path's top over its start, and the top over the element is the sum of those two. Any settling of the glass along the path counts in its top and end. An element's reference is its crystal, relaxed in each functional: hexagonal close-packed Mg. A rate is (kT/h) exp(−barrier/kT), with that prefactor assumed, for a guest that is already at the start. It ignores the hop back, and so is no rate of diffusion. Neighbours lie within 0.45 Å of the sum of the two covalent radii. Charges and volumes are Bader's, and are null where the program warned of unstable basins at or beside the guest, and for Be, whose charges proved erratic. Moments are Hirshfeld's, and in a host that is otherwise no magnet a small one on the cell alone may be an artefact. atoms_near lists those within 3.6 Å of the guest, by their x, y and z from it in Å. band is at the one k-point, and gives each image's distance of the guest from its start in Å, and its energy in eV. Of the other bands, an unfinished one was usually stopped as too high, so its top is no saddle, and one to no well ends under 0.05 eV below its top. band's_warnings are the program's own codes. estimated_change_at_a_relaxed_volume_eV comes from the pressures and the bulk modulus, and isn't included in any value.", "lab_check": "This missed its check. In 16 scored cases in glasses of metals alone, the main method's mean barrier was on average 48% from the measured activation energy of diffusion (Hahn et al., 1987; Dörner and Mehrer, 1991; Sharma et al., 1994; Faupel et al., 2003; Rigoni et al., 2024), and too low in all, where our mark was 20%. So these single hops' barriers and rates shouldn't be taken for those of long-range diffusion. Changes between guests in one glass were off by a mean of 0.18 eV, or 65% of their measured size, and 8 of the 8 over 0.3 eV had the right sign. Ag's mean barrier in CuZr was 32% over a doubtful measurement that we had set aside beforehand. No solution energy was checked.", "known_errors": "Sites differ, so in nitrides and carbides a case's mean solution energy has a standard error of about 0.24 eV (34% of its typical size), and its mean barrier one of 0.23 eV (18%). In other hosts those are 0.16 eV (26%) and 0.18 eV (16%). A missed path leaves a barrier too high, and a missed site leaves a solution energy too high and usually its barrier too low. A settling of the glass that no run exposed counts as binding, and leaves a solution energy too low. The later rounds of the search lowered the first round's top by over 0.1 eV in 161 of 791 voids. In 5% of hops the motion across the top is chiefly the host's, so the barrier of the guest's own step may differ. In 15 cases, a search twice as hard from another seed moved 90 solution energies by a mean of 0.24 eV (31% of their mean size): 22 down and 14 up by over 0.1 eV, and at worst by 2.0. It moved 88 barriers by a mean of 0.29 eV (22% of their mean size): 22 down and 24 up by over 0.1 eV, and at worst by 2.5. It moved those 15 cases' mean barriers by a mean of 0.16 eV (12% of their mean size). Going from the one k-point to the mesh moved 1309 barriers of voids and vacancies by a mean of 0.05 eV (5% of their mean size), and a 3×3×3 mesh then moved 16 voids' barriers by a mean of 0.02 eV (1% of their mean size). VASP's r²SCAN, on the same structures, differed from 23 barriers by a mean of 0.005 eV (0.5% of their mean size). The test of a top's order left 13 voids' barriers unchanged, 12 of them in metallic glasses. Three more, in trial cells of nitrides, gave no comparison, as the repeat found a lower start. No larger cell was tried.", "the_host": {"cells": "3 periodic cells with no surface, chosen from four or five for a low energy and no strong Bragg peak, though so small a cell can be partly ordered or demixed. Learned potentials quenched them from the melt (NEP89, under 1 GPa, at about 100 K/ps; PET-MAD-S 1.6 at about 100 and 2000 K/ps). The learned PET-MAD-S 1.6 annealed each briefly and kept whichever of 510 or more local disturbances, swaps of unlike atoms among them, lowered it, and r²SCAN relaxed it to about zero stress. Such a glass can still settle further, and a deposited film can be more porous, less pure or crystalline.", "atoms_in_a_cell": {"Ru": 50, "Ti": 50}, "in_r²SCAN_without_spin": {"density_g_cm3": 8.17, "one_cell's_rough_bulk_modulus_GPa": 200, "states_at_the_Fermi_level_per_eV_and_atom": 0.7, "mean_Bader_charges_e": {"Ru": -1.29, "Ti": 1.29}}}, "over_the_voids": {"solution_energy_eV": {"count": 5, "mean": {"PBEsol": 0.7, "RPBE": 0.65}, "r²SCAN's_range": [-0.17], "r²SCAN's_standard_error": 0.36, "methods'_agreement_beyond_0.05_eV": {"on_each_member's_sign": {"agree": 4, "disagree": 0, "too_close_to_tell": 1}, "on_each_pair's_order": {"agree": 9, "disagree": 0, "too_close_to_tell": 1}}}, "barrier_eV": {"count": 5, "mean": {"r²SCAN": 0.8, "PBEsol": 0.75, "RPBE": 0.75}, "r²SCAN's_range": [0.44, 0.97], "r²SCAN's_standard_error": 0.09, "methods'_agreement_beyond_0.05_eV": {"on_each_member's_sign": {"agree": 5, "disagree": 0}, "on_each_pair's_order": {"agree": 4, "disagree": 2, "too_close_to_tell": 4}}}, "top_over_the_element_eV": {"count": 5, "mean": {"r²SCAN": 1.52, "PBEsol": 1.44, "RPBE": 1.4}, "r²SCAN's_range": [0.67], "r²SCAN's_standard_error": 0.33, "methods'_agreement_beyond_0.05_eV": {"on_each_member's_sign": {"agree": 5, "disagree": 0}, "on_each_pair's_order": {"agree": 10, "disagree": 0}}}}, "voids": [{"cell": 1, "solution_energy_eV": {"PBEsol": 1.62, "RPBE": 1.55}, "barrier_eV": {"PBEsol": 0.92, "RPBE": 0.79}, "top_over_the_element_eV": {"PBEsol": 2.54, "RPBE": 2.35}, "end_over_start_eV": {"PBEsol": 0.58, "RPBE": 0.52}, "log10_of_the_hop's_rate_per_s": {"100 °C": {"r²SCAN": 1.0, "PBEsol": 0.5, "RPBE": 2.2, "spread": 1.7}, "400 °C": {"r²SCAN": 6.6, "PBEsol": 6.3, "RPBE": 7.2, "spread": 0.9}}, "in_r²SCAN": {"start's_distance_from_the_void_Å": 0.4, "at_the_start": {"neighbours": {"Ru": {"count": 6, "shortest_Å": 2.55, "mean_Å": 2.72}, "Ti": {"count": 6, "shortest_Å": 2.56, "mean_Å": 2.86}}, "charge_e": 1.51, "volume_Å³": 5.1, "moment_μB": 0.0, "atoms_near": "Ru -1.81 -0.87 -1.57; Ti -1.05 2.28 -0.49; Ti 0.87 0.42 2.37; Ru 2.43 -0.87 0.00; Ru 0.21 -2.57 -0.57; Ti 1.05 -0.71 -2.35; Ti -1.77 -1.77 1.14; Ru -1.40 1.33 1.98; Ru 1.34 1.69 -1.73; Ru 1.10 2.68 0.84; Ti 1.08 -2.44 1.93; Ti -3.30 0.55 0.14; Ti -0.92 0.96 -3.28; Ti 3.26 1.44 0.11"}, "host_atoms_displaced_over_1_Å_at_the_start": {}, "rise_in_the_cell's_pressure_on_insertion_GPa": 2.02, "estimated_change_at_a_relaxed_volume_eV": {"solution_energy": -0.09, "barrier": -0.05}, "at_the_top": {"neighbours": {"Ru": {"count": 5, "shortest_Å": 2.52, "mean_Å": 2.85}, "Ti": {"count": 6, "shortest_Å": 2.54, "mean_Å": 2.87}}, "charge_e": 1.46, "volume_Å³": 5.9, "moment_μB": 0.0, "atoms_near": "Ru -0.51 -0.15 -2.47; Ti -0.70 -1.84 1.60; Ru 1.32 -2.08 -0.83; Ti 0.26 2.49 -0.91; Ti 1.56 0.96 2.01; Ti -2.43 1.47 -0.09; Ru -0.50 2.33 1.59; Ru 2.93 -0.11 0.17; Ti 1.99 0.03 -2.26; Ru -1.10 -2.82 -1.32; Ti 2.14 -1.94 1.85; Ru -3.05 -1.13 -1.08; Ti -1.53 0.38 3.21"}, "moving_most_across_the_top": "the guest", "at_the_end": {"neighbours": {"Ru": {"count": 6, "shortest_Å": 2.63, "mean_Å": 2.88}, "Ti": {"count": 6, "shortest_Å": 2.69, "mean_Å": 2.95}}, "charge_e": 1.51, "volume_Å³": 5.8, "moment_μB": 0.0}, "jump_Å": 1.97, "neighbours_left_behind": 5, "other_atoms_that_moved_over_1_Å": ["Ti 1.6"], "band": [[0.0, 0.0], [0.0, 0.04], [0.2, 0.28], [0.5, 0.6], [0.8, 0.84], [1.2, 0.92], [1.5, 0.86], [1.8, 0.74], [2.0, 0.68]], "other_bands'_tops_eV": ["0.92", "1.25", "1.39", "1.16 (unfinished)", "1.25 (unfinished)"], "moved_with_spin": false, "rise_in_the_cell's_pressure_from_start_to_top_GPa": 0.48}}, {"cell": 1, "took_the_site_of_a_host_atom": "Ru", "solution_energy_eV": {"r²SCAN": 0.94, "PBEsol": 1.09, "RPBE": 0.94}, "barrier_eV": {"r²SCAN": 0.85, "PBEsol": 0.68, "RPBE": 0.77}, "top_over_the_element_eV": {"r²SCAN": 1.79, "PBEsol": 1.77, "RPBE": 1.71}, "end_over_start_eV": {"r²SCAN": 0.09, "PBEsol": -0.2, "RPBE": 0.0}, "log10_of_the_hop's_rate_per_s": {"100 °C": {"r²SCAN": 1.4, "PBEsol": 3.7, "RPBE": 2.5, "spread": 2.3}, "400 °C": {"r²SCAN": 6.8, "PBEsol": 8.1, "RPBE": 7.4, "spread": 1.3}}, "in_r²SCAN": {"start's_distance_from_the_void_Å": 2.2, "at_the_start": {"neighbours": {"Ru": {"count": 6, "shortest_Å": 2.5, "mean_Å": 2.65}, "Ti": {"count": 6, "shortest_Å": 2.67, "mean_Å": 3.03}}, "charge_e": 1.53, "volume_Å³": 5.2, "moment_μB": 0.0, "atoms_near": "Ru 0.59 2.20 -1.04; Ru -0.30 1.39 2.15; Ru 1.97 -1.65 -0.40; Ru -1.72 -1.04 1.70; Ti -1.07 -1.75 -1.70; Ru -2.71 0.05 -0.60; Ru 0.88 -0.26 -2.66; Ti 1.10 -1.30 2.29; Ti -1.69 2.50 -0.22; Ti 2.64 0.95 1.27; Ti -1.45 0.96 -2.63; Ti -0.73 -3.13 1.12"}, "host_atoms_displaced_over_1_Å_at_the_start": {"Ru": 4, "Ti": 1}, "rise_in_the_cell's_pressure_on_insertion_GPa": 2.42, "estimated_change_at_a_relaxed_volume_eV": {"solution_energy": -0.13, "barrier": 0.03}, "at_the_top": {"neighbours": {"Ru": {"count": 7, "shortest_Å": 2.59, "mean_Å": 2.97}, "Ti": {"count": 5, "shortest_Å": 2.69, "mean_Å": 2.89}}, "charge_e": 1.51, "volume_Å³": 6.0, "moment_μB": 0.0, "atoms_near": "Ru 2.13 -0.91 -1.17; Ti -1.37 -2.00 1.17; Ti 1.95 1.91 -0.39; Ti -1.18 2.50 -0.08; Ru -0.62 -2.29 -1.52; Ru -2.12 0.80 -1.87; Ru 0.60 1.48 -2.52; Ru -2.79 0.86 0.76; Ti 2.69 -0.89 1.28; Ti -1.13 0.83 2.78; Ru 0.91 2.42 1.86; Ru 1.25 -2.95 0.39"}, "moving_most_across_the_top": "Ru, 2.9 Å from the guest", "at_the_end": {"neighbours": {"Ru": {"count": 6, "shortest_Å": 2.64, "mean_Å": 2.97}, "Ti": {"count": 6, "shortest_Å": 2.66, "mean_Å": 2.87}}, "charge_e": 1.51, "volume_Å³": 5.8, "moment_μB": 0.0}, "jump_Å": 3.33, "neighbours_left_behind": 8, "other_atoms_that_moved_over_1_Å": ["Ti 2.3", "Ru 1.9", "Ti 1.3", "Ti 1.0"], "band": [[0.0, 0.0], [0.1, 0.13], [0.4, 0.46], [0.8, 0.68], [1.0, 0.6], [1.2, 0.63], [1.6, 0.72], [2.2, 0.83], [2.6], [2.9, 0.36], [3.3, 0.17]], "other_bands'_tops_eV": ["1.52 (unfinished)", "2.00 (unfinished)", "1.61 (unfinished)"], "moved_with_spin": false, "rise_in_the_cell's_pressure_from_start_to_top_GPa": -0.26}}, {"cell": 2, "solution_energy_eV": {"r²SCAN": -0.17, "PBEsol": -0.35, "RPBE": -0.26}, "barrier_eV": {"r²SCAN": 0.84, "PBEsol": 0.9, "RPBE": 0.86}, "top_over_the_element_eV": {"r²SCAN": 0.67, "PBEsol": 0.55}, "end_over_start_eV": {"r²SCAN": 0.54, "PBEsol": 0.57, "RPBE": 0.54}, "log10_of_the_hop's_rate_per_s": {"100 °C": {"r²SCAN": 1.6, "PBEsol": 0.7, "RPBE": 1.3, "spread": 0.9}, "400 °C": {"r²SCAN": 6.9, "PBEsol": 6.4, "RPBE": 6.7, "spread": 0.5}}, "in_r²SCAN": {"start's_distance_from_the_void_Å": 1.1, "at_the_start": {"neighbours": {"Ru": {"count": 6, "shortest_Å": 2.53, "mean_Å": 2.69}, "Ti": {"count": 5, "shortest_Å": 2.67, "mean_Å": 2.91}}, "charge_e": 1.49, "volume_Å³": 5.6, "moment_μB": 0.0, "atoms_near": "Ru -1.84 1.52 0.84; Ru 1.59 0.03 -2.03; Ru 2.27 1.34 0.04; Ti 0.53 -2.40 -1.04; Ti -1.19 -0.60 2.33; Ru -0.34 2.09 -1.66; Ru -0.97 -0.89 -2.53; Ru 0.87 1.18 2.46; Ti 0.32 2.92 0.72; Ti -2.71 -1.38 0.00; Ti 1.56 -1.72 2.14; Ti -2.71 1.11 -1.94; Ti 3.39 -1.02 -0.15"}, "host_atoms_displaced_over_1_Å_at_the_start": {"Ru": 1}, "rise_in_the_cell's_pressure_on_insertion_GPa": 1.71, "estimated_change_at_a_relaxed_volume_eV": {"solution_energy": -0.07, "barrier": 0.01}, "at_the_top": {"neighbours": {"Ru": {"count": 8, "shortest_Å": 2.54, "mean_Å": 2.85}, "Ti": {"count": 4, "shortest_Å": 2.55, "mean_Å": 2.82}}, "charge_e": 1.53, "volume_Å³": 5.3, "moment_μB": 0.0, "atoms_near": "Ru 0.88 2.27 -0.75; Ti -0.37 -1.37 2.12; Ru -0.71 1.10 -2.24; Ti -1.78 -1.43 -1.43; Ru 2.03 1.21 1.41; Ru -0.80 1.83 1.92; Ru -0.17 -2.76 0.17; Ti 2.71 0.09 -0.72; Ru 0.68 -1.48 -2.40; Ru 2.18 -1.74 1.49; Ti -2.79 0.09 1.58; Ru -2.95 1.41 -0.43"}, "moving_most_across_the_top": "the guest", "at_the_end": {"neighbours": {"Ru": {"count": 7, "shortest_Å": 2.71, "mean_Å": 2.85}, "Ti": {"count": 6, "shortest_Å": 2.83, "mean_Å": 3.08}}, "charge_e": 1.54, "volume_Å³": 5.7, "moment_μB": 0.0}, "jump_Å": 2.5, "neighbours_left_behind": 5, "other_atoms_that_moved_over_1_Å": ["Ti 1.8", "Ru 1.5", "Ti 1.3", "Ru 1.2", "Ti 1.2", "Ru 1.2", "Ru 1.2", "Ti 1.2", "Ru 1.1", "Ti 1.1"], "band": [[0.0, 0.0], [0.9], [1.4, 0.81], [1.5, 0.66], [2.3], [2.5, 0.91], [2.5, 0.62]], "other_bands'_tops_eV": ["1.88", "2.05 (unfinished)", "2.20 (unfinished)", "2.45 (unfinished)", "2.62 (unfinished)"], "moved_with_spin": false, "rise_in_the_cell's_pressure_from_start_to_top_GPa": -0.06}}, {"cell": 2, "no_barrier": "The cell has largely crystallised around this guest, so this place gives no value."}, {"cell": 3, "took_the_site_of_a_host_atom": "Ru", "solution_energy_eV": {"r²SCAN": -0.03, "PBEsol": 0.08, "RPBE": -0.02}, "barrier_eV": {"r²SCAN": 0.97, "RPBE": 0.83}, "top_over_the_element_eV": {"r²SCAN": 0.94, "PBEsol": 0.8, "RPBE": 0.81}, "end_over_start_eV": {"r²SCAN": 0.28, "PBEsol": 0.05, "RPBE": 0.28}, "log10_of_the_hop's_rate_per_s": {"100 °C": {"r²SCAN": -0.2, "PBEsol": 3.2, "RPBE": 1.7, "spread": 3.4}, "400 °C": {"r²SCAN": 5.9, "PBEsol": 7.8, "RPBE": 7.0, "spread": 1.9}}, "in_r²SCAN": {"start's_distance_from_the_void_Å": 3.0, "at_the_start": {"neighbours": {"Ru": {"count": 5, "shortest_Å": 2.65, "mean_Å": 2.74}, "Ti": {"count": 7, "shortest_Å": 2.8, "mean_Å": 2.95}}, "charge_e": 1.52, "volume_Å³": 5.6, "moment_μB": 0.0, "atoms_near": "Ru 0.05 2.64 0.21; Ru -1.37 -0.72 -2.18; Ru -1.33 0.82 2.28; Ti -2.17 -1.44 1.03; Ru 1.44 -0.72 -2.30; Ru 2.61 1.08 -0.19; Ti 1.37 1.30 2.14; Ti 2.59 -1.31 -0.16; Ti 1.03 1.75 -2.14; Ti -1.85 1.72 -1.61; Ti -0.21 -2.86 -1.00; Ti 0.00 -1.32 2.80"}, "host_atoms_displaced_over_1_Å_at_the_start": {"Ru": 1, "Ti": 1}, "rise_in_the_cell's_pressure_on_insertion_GPa": 2.38, "estimated_change_at_a_relaxed_volume_eV": {"solution_energy": -0.13, "barrier": 0.03}, "at_the_top": {"neighbours": {"Ru": {"count": 6, "shortest_Å": 2.68, "mean_Å": 2.91}, "Ti": {"count": 6, "shortest_Å": 2.69, "mean_Å": 2.87}}, "charge_e": 1.49, "volume_Å³": 6.0, "moment_μB": 0.0, "atoms_near": "Ru 1.01 -0.22 -2.47; Ru 2.17 1.56 -0.21; Ti -2.61 0.65 0.08; Ti 0.88 1.48 2.17; Ti 2.57 -0.99 -0.53; Ru -0.52 2.77 0.17; Ti -0.84 -2.41 -1.34; Ti -1.77 -1.44 1.76; Ru -1.60 -0.16 -2.49; Ru -1.79 1.17 2.29; Ru 0.47 -2.78 1.41; Ti 0.58 2.23 -2.23"}, "moving_most_across_the_top": "the guest", "at_the_end": {"neighbours": {"Ru": {"count": 4, "shortest_Å": 2.52, "mean_Å": 2.86}, "Ti": {"count": 7, "shortest_Å": 2.66, "mean_Å": 2.94}}, "charge_e": 1.45, "volume_Å³": 6.3, "moment_μB": 0.0}, "jump_Å": 2.06, "neighbours_left_behind": 5, "other_atoms_that_moved_over_1_Å": ["Ti 2.3", "Ti 1.7", "Ti 1.2", "Ru 1.0"], "band": [[0.0, 0.0], [0.1, 0.13], [0.2, 0.71], [0.3, 0.73], [0.7], [1.6, 0.76], [2.1, 0.36]], "other_bands'_tops_eV": ["1.36", "1.85 (unfinished)", "1.96 (unfinished)", "2.33 (unfinished)", "3.75 (unfinished)"], "moved_with_spin": false, "rise_in_the_cell's_pressure_from_start_to_top_GPa": -0.26}}, {"cell": 3, "took_the_site_of_a_host_atom": "Ti", "solution_energy_eV": {"r²SCAN": 1.19, "RPBE": 1.04}, "barrier_eV": {"r²SCAN": 0.44, "PBEsol": 0.51, "RPBE": 0.48}, "top_over_the_element_eV": {"r²SCAN": 1.63, "PBEsol": 1.56, "RPBE": 1.52}, "end_over_start_eV": {"r²SCAN": 0.2, "PBEsol": 0.23, "RPBE": 0.22}, "log10_of_the_hop's_rate_per_s": {"100 °C": {"r²SCAN": 6.9, "PBEsol": 6.0, "RPBE": 6.4, "spread": 0.9}, "400 °C": {"r²SCAN": 9.8, "PBEsol": 9.3, "RPBE": 9.6, "spread": 0.5}}, "host_settled_by_eV": {"r²SCAN": 0.29}, "in_r²SCAN": {"start's_distance_from_the_void_Å": 1.3, "at_the_start": {"neighbours": {"Ru": {"count": 6, "shortest_Å": 2.62, "mean_Å": 2.81}, "Ti": {"count": 6, "shortest_Å": 2.62, "mean_Å": 2.82}}, "charge_e": 1.51, "volume_Å³": 5.4, "moment_μB": 0.0, "atoms_near": "Ti 2.20 -0.31 -1.39; Ru -0.29 2.60 -0.08; Ru -2.50 0.79 0.57; Ti -0.21 1.32 2.37; Ru 0.97 -2.47 -0.70; Ru 2.39 -0.56 1.28; Ru 0.33 1.23 -2.49; Ti -2.30 -1.60 -0.19; Ti 0.30 -2.15 1.83; Ti -1.94 1.11 -1.74; Ti -0.25 -1.39 -2.75; Ru -1.73 -1.20 2.44; Ru 2.29 2.33 -1.11; Ru 1.98 2.40 1.57"}, "host_atoms_displaced_over_1_Å_at_the_start": {"Ru": 1, "Ti": 1}, "rise_in_the_cell's_pressure_on_insertion_GPa": 1.88, "estimated_change_at_a_relaxed_volume_eV": {"solution_energy": -0.07, "barrier": -0.01}, "at_the_top": {"neighbours": {"Ru": {"count": 5, "shortest_Å": 2.53, "mean_Å": 2.76}, "Ti": {"count": 6, "shortest_Å": 2.67, "mean_Å": 2.83}}, "charge_e": 1.5, "volume_Å³": 5.5, "moment_μB": 0.0}, "moving_most_across_the_top": "Ti, 2.7 Å from the guest", "at_the_end": {"neighbours": {"Ru": {"count": 5, "shortest_Å": 2.51, "mean_Å": 2.71}, "Ti": {"count": 6, "shortest_Å": 2.74, "mean_Å": 2.92}}, "charge_e": 1.51, "volume_Å³": 5.5, "moment_μB": 0.0}, "jump_Å": 1.83, "neighbours_left_behind": 4, "other_atoms_that_moved_over_1_Å": ["Ti 1.8", "Ti 1.3"], "band": [[0.0, 0.0], [0.2, 0.1], [0.6, 0.35], [0.9, 0.35], [1.2, 0.39], [1.4, 0.48], [1.5, 0.24], [1.8, 0.2]], "other_bands'_tops_eV": ["1.14 (unfinished)", "1.48 (unfinished)", "1.53 (unfinished)", "0.74 (unfinished)"], "moved_with_spin": false, "rise_in_the_cell's_pressure_from_start_to_top_GPa": 0.13}}], "run_times": ["a search for paths on the learned potential PET-MAD-S 1.6 (101 atoms): 2,685 s on 16 vCPUs (AMD EPYC).", "r²SCAN relaxations and elastic bands in our DFT code, for a guest in a void, 13 runs (101 atoms): 39 to 185 s each on one H100.", "searches for saddles and their ends with a learned potential, and not DFT, 6 runs (101 atoms): 42 to 160 s each on one shared H100.", "searches for lower electronic states, and single points in r²SCAN, PBEsol and RPBE, in our DFT code, 9 runs (100 to 101 atoms): 38 to 159 s each on one H100.", "a search for paths on the learned potential PET-MAD-S 1.6 (101 atoms): 1,035 s on 4 vCPUs (AMD EPYC).", "r²SCAN relaxation of an element's crystal in our DFT code (2 atoms): 7 s on 8 vCPUs (AMD EPYC).", "PBEsol relaxation of an element's crystal in our DFT code (2 atoms): 6 s on 8 vCPUs (AMD EPYC).", "RPBE relaxation of an element's crystal in our DFT code (2 atoms): 7 s on 8 vCPUs (AMD EPYC).", "searches for lower electronic states, and single points in r²SCAN, PBEsol and RPBE, in our DFT code, 2 runs (100 atoms): 41 to 43 s each on one H200."]}